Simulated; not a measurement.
{"formula": "Zr2BN", "space_group": "Cmcm", "property": "relaxed structure and formation energy", "method": {"name": "r²SCAN", "program": "dft", "known_error": "On compounds other than oxides and halides in our tests, it missed measured formation enthalpies by 0.06 eV per atom and volumes by 1.6% on average. Its competing phases and elements may have used one too. Put on one zero, their energies agreed within 0.13 meV per atom in nine of ten, but about one magnetic run in fifty ended in another state."}, "notes": ["A learned potential took the relaxation's first steps, and DFT finished it. No distortion of lower symmetry was looked for, except any that an order of spins or orbitals brings, so the crystal may be unstable against one.", "The hull is built from a list of measured and predicted phases of these elements, in the same method. Most of those were relaxed by a learned potential and then loosely by DFT, which in a few left the potential's cell as it was.", "In our tests the cohesive energies of 22 transition metals missed by 0.4 eV per atom on average, and a compound carries its elements' errors in proportion.", "The states at the Fermi level are averaged over about 0.1 eV.", "A label such as Zr1 counts that element's sites, in the structure's order."], "values": {"formation_energy_eV_per_atom": -1.368, "energy_above_hull_meV_per_atom": 45, "cohesive_energy_eV_per_atom": 6.96, "band_gap_eV": 0.0, "states_at_fermi_level_per_eV_per_atom": 0.3, "unenhanced_sommerfeld_coefficient_mJ_per_K2_per_mol_of_atoms": 0.72, "density_g_per_cm3": 6.68, "volume_Å3_per_atom": 12.88, "magnetic_order": "none", "dimensions_of_bonding": 3, "is_polar": false, "nearest_neighbours_Å": {"B–B": 1.82, "Zr–N": 2.21}, "neighbours": {"Zr1": "1 N at 2.24 Å, 6 B (2 at 2.48 and 4 at 2.52 Å) and 10 Zr at 3.20 to 3.37 Å", "Zr2": "5 N (1 at 2.21 and 4 at 2.33 Å), 12 Zr at 3.16 to 3.37 Å and 1 B at 3.28 Å", "B": "2 B at 1.82 Å (124° apart) and 6 Zr (2 at 2.48 and 4 at 2.52 Å)", "N": "6 Zr (1 at 2.21, 1 at 2.24 and 4 at 2.33 Å)"}, "lowest_mixture_of_other_formulas": [{"formula": "Zr6BN4", "space_group": "C2", "share_of_atoms": 0.55, "formation_energy_eV_per_atom": -1.613, "structure_is_from": "our own calculations"}, {"formula": "ZrB2", "space_group": "P6/mmm", "share_of_atoms": 0.3, "formation_energy_eV_per_atom": -1.063, "structure_is_from": "the Materials Project"}, {"formula": "Zr2N", "space_group": "P4_2/mnm", "share_of_atoms": 0.15, "formation_energy_eV_per_atom": -1.38, "structure_is_from": "the Materials Project"}], "energy_above_that_mixture_meV_per_atom": 45}, "structure": {"cell": {"a": 3.367, "b": 19.11, "c": 3.204}, "sites": [["Zr", "4c", 0, 0.0727, 0.25], ["Zr", "4c", 0, 0.3059, 0.25], ["B", "4c", 0, 0.4777, 0.25], ["N", "4c", 0, 0.19, 0.25]], "relaxed_in": "r²SCAN", "before_relaxation": {"source": "a calculated one from the Alexandria database", "space_group": "Cmcm", "cell": {"a": 3.39, "b": 19.238, "c": 3.206}, "sites": [["Zr", "4c", 0, 0.0725, 0.25], ["Zr", "4c", 0, 0.3059, 0.25], ["B", "4c", 0, 0.4781, 0.25], ["N", "4c", 0, 0.1898, 0.25]]}}, "notes_on_the_results": {"notes": ["The formation energy is relative to ω-Zr (lower in r²SCAN than its usual form), α-rhombohedral B and N₂ molecules.", "Learned potentials relaxed some other structures of this formula and put them higher, and DFT didn't calculate them. The nearest is in space group R-3m, and is estimated to lie about 90 meV per atom higher.", "The relaxed crystal is itself among the listed phases, one from Alexandria.", "No lower state came from starting with parallel spins."]}, "run_times": {"relaxation_and_ground_state": ["The learned potential PET-MAD, first guess at the structure, which DFT may not use (8 atoms): 11 s on 4 vCPUs (AMD EPYC).", "r²SCAN single point, 5 runs (8 atoms): from 5 s (324 k-points, light settings) to 25 s (324 k-points, spin-polarised, light settings) on 4 vCPUs, summing to 64 s.", "r²SCAN relaxation (8 atoms, 384 k-points, 8 steps): 8 s on 16 vCPUs (AMD EPYC).", "r²SCAN relaxation (8 atoms, 880 k-points, 6 steps): 19 s on 4 vCPUs (Intel Xeon 6975P-C).", "r²SCAN single point with band energies (8 atoms, 384 k-points, bands at 347 k-points): 10 s on 4 vCPUs (AMD EPYC 9R45).", "Together these used 9.1 vCPU-minutes."]}}